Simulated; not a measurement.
{"material": "amorphous SiO₂/largely crystalline HfO₂ with an oxide layer of 50% W and 50% Yb, at 10.9×10¹⁴ cations/cm²", "family": "thinner and thicker dipole layers between amorphous silica and largely crystalline hafnia", "design": {"dopant": "Yb", "codopant": "W", "share": 50, "cations": 12}, "added_cations_1e14_per_cm2": {"W": 5.44, "Yb": 5.44}, "method": "Learned potentials made this structure. NEP89 quenched the two films, and PET-MAD relaxed them, and then, with every mass set to 25 u, melted the middle of the stack at 5000 K, held it at 3200 K for 4.5 ps, cooled it to 1400 K in 9 ps and then to 100 K, and relaxed it. r²SCAN in VASP at 420 eV (PAW, Γ point, dipole correction) then relaxed it for up to 12 steps, towards 0.12 eV/Å. Atoms tagged 0 stayed where the potentials put them, and those tagged 2 moved as one body. A threshold shift is the vacuum step of a blank, which is the same stack with a layer of HfO₂, less this stack's. The learned potential is poor for open 4f shells, so it melted Lu in place of Yb, and only the DFT relaxation tells the two apart. There Yb is trivalent, with its 4f electrons held in the core, so their levels are left out of the gap. Our DFT code has no PAW file of Eu, Gd or Yb with 4f in the core, so VASP calculated these cells. The undoped ones are our DFT code's. The blank's layer has as many cations as this one. What HSE06 adds to the blank is taken from a blank with eight. No cell was tested for whether bonds still join the silica to the hafnia.", "check_against_measurements": "At this dose the method failed its check. With La, Al and Y, mean shifts from the blank were 0.37 V off, where predicting no shift gives 0.29, though the three came out in the measured order. From the stack with no layer, which wasn't the check's zero, they were 0.20 V off. The measured values were interpolated or scaled from other doses, and the other elements and quantities are unchecked at this one. No measured shift was compared for W. No measured shift was compared for Yb.", "limits": "There is no silicon channel, gate metal or fixed charge, and the layer was put at the interface by hand. The potentials have no explicit long-range electrostatics. PET-MAD's energies favour large dipoles more than r²SCAN's do, so it probably exaggerates differences between layers. The slab's free faces can set its gap. The melt's height is fixed by an assumed volume for each oxide, which the added thickness mostly repeats.", "note": "This is one small glass. Its step scatters from glass to glass by 0.6 to 1.2 V, depending on the layer, so only the mean of many is a prediction. A state's shares are of its weight inside VASP's PAW spheres, and another division would give other shares.", "zero_of_the_shifts": "The blank only adds HfO₂ to HfO₂, which should shift nothing, yet its vacuum step lies 0.41 ± 0.05 V from that of the stack with no layer, for an unknown cause. So the zero of these shifts is unsure by about that much, and those from the blank were mostly more negative than the measured ones. This layer's mean shift is negative from the blank and positive from the stack with no layer, so the calculation doesn't show which way it moves a threshold.", "threshold_shift_of_all_cells_V": {"mean": -0.281, "standard_error": 0.092, "cells": 128, "mean_from_the_stack_with_no_layer": 0.129}, "r2SCAN": {"vacuum_step_hafnia_less_silica_eV": -1.849, "slab_gap_eV": 2.893, "highest_filled_state_shares": {"Si": 0.01, "O": 0.94, "Hf": 0.0, "Yb": 0.06, "W": 0.0}, "lowest_empty_state_shares": {"Si": 0.0, "O": 0.22, "Hf": 0.06, "Yb": 0.02, "W": 0.7}, "threshold_shift_V": -0.144, "largest_force_left_eV_per_angstrom": 0.209, "dopants": {"W": {"effective_coordination_number": 4.32, "oxygen_bond_angstrom": 1.829, "share_of_its_oxygens_on_Si": 0.15, "share_of_its_oxygens_on_Hf": 0.41}, "Yb": {"effective_coordination_number": 5.36, "oxygen_bond_angstrom": 2.193, "share_of_its_oxygens_on_Si": 0.25, "share_of_its_oxygens_on_Hf": 0.41}}, "Si_O_Si_bridges": 43, "oxygens_on_one_Si": 10, "O_O_bonds": 0}, "structure_from_the_learned_potentials": {"cell_angstrom": [10.5, 10.5, 32.0], "elements": "Si Si Si O O Si O Si O O O O O Si O Si O Si O O O Si O O Si O O O O O Si Si Si O Si Si O Si O O O O Si O Si O O O O O Si Si O O O Si Si O O O Si O O Si O O O O O O O O O O Hf O Hf Hf Hf O O Hf O O O O O O Hf Hf O Hf Hf O O Hf Hf O O Hf Hf Hf O O O Hf O Hf O Hf Hf O O O O O Hf O O Hf O O O O O O O O O O Hf O O O O O Hf O O Hf O O O Hf O Yb O O O O O O O O O O O O O Yb W W W Yb Yb O O O W O O O O O Yb O O O O Yb W O W", "tags": "011111111000010101011101111100100011001111100111110000000001000010010111211122221121122112212122121221212111221211121122111121211211222121222221111111111111111111111111111111111111111", "positions_angstrom": [[6.223, 4.49, 6.686], [6.023, 4.207, 9.773], [8.421, 2.686, 10.594], [4.905, 3.352, 10.547], [9.567, 9.206, 13.674], [1.194, 5.793, 10.896], [0.971, 5.021, 9.466], [0.292, 10.08, 13.019], [0.413, 7.248, 10.792], [4.187, 0.811, 6.036], [7.568, 8.087, 6.138], [6.368, 3.982, 8.214], [7.666, 4.291, 5.938], [6.138, 7.065, 12.75], [9.73, 7.758, 7.619], [4.408, 2.178, 11.549], [4.166, 2.169, 8.23], [7.025, 0.881, 12.292], [9.373, 4.705, 7.873], [0.503, 1.163, 13.437], [0.704, 4.913, 12.12], [4.289, 1.588, 16.563], [4.89, 8.663, 6.491], [4.231, 6.104, 16.102], [7.99, 9.186, 14.194], [6.052, 5.555, 13.233], [6.976, 10.396, 10.987], [8.286, 9.117, 15.782], [3.679, 10.112, 8.329], [10.27, 10.38, 7.346], [7.468, 0.148, 9.44], [9.988, 9.17, 8.36], [6.169, 7.696, 6.946], [6.127, 0.39, 8.511], [5.865, 7.249, 9.925], [3.559, 7.615, 11.408], [9.416, 6.224, 5.589], [9.2, 7.764, 6.084], [9.874, 3.256, 10.262], [2.773, 6.215, 11.152], [6.775, 7.366, 11.261], [0.212, 9.859, 11.432], [1.052, 8.722, 10.592], [8.571, 9.499, 9.037], [10.389, 3.931, 8.885], [7.097, 7.932, 13.751], [8.174, 1.603, 9.414], [7.408, 3.934, 10.563], [2.458, 8.801, 11.38], [5.432, 0.869, 17.344], [9.216, 4.729, 6.243], [3.746, 9.859, 6.709], [6.428, 7.874, 8.57], [5.076, 3.48, 6.081], [2.205, 9.547, 6.169], [0.645, 10.102, 6.013], [0.906, 2.618, 6.344], [0.977, 9.071, 8.98], [0.717, 1.18, 5.541], [5.494, 5.704, 9.804], [3.995, 2.358, 6.61], [5.842, 6.102, 6.648], [2.51, 2.918, 6.218], [4.596, 0.791, 8.992], [4.245, 0.888, 10.552], [0.59, 2.769, 7.964], [10.373, 3.712, 5.667], [5.672, 1.741, 12.516], [10.183, 8.895, 5.318], [7.07, 4.125, 15.729], [3.12, 2.568, 12.395], [4.472, 8.01, 10.143], [9.737, 4.694, 24.86], [4.57, 6.412, 18.998], [7.871, 4.839, 21.21], [0.977, 1.059, 19.27], [0.988, 0.559, 25.153], [6.237, 8.468, 26.25], [2.733, 3.221, 26.252], [6.237, 9.942, 24.861], [4.301, 3.47, 22.523], [1.185, 5.138, 21.081], [6.236, 1.969, 24.667], [1.188, 3.291, 21.963], [1.118, 0.84, 22.94], [4.485, 1.925, 26.625], [0.987, 1.93, 26.625], [2.721, 9.092, 21.169], [6.146, 2.35, 22.469], [9.737, 3.223, 26.252], [2.738, 9.944, 24.866], [9.688, 7.332, 22.603], [6.234, 3.22, 26.252], [3.062, 1.316, 20.698], [0.987, 7.178, 26.626], [9.74, 8.472, 26.254], [4.539, 9.982, 21.211], [2.737, 1.972, 24.667], [0.821, 8.53, 22.726], [4.487, 0.558, 25.152], [4.484, 5.806, 25.145], [7.779, 10.225, 21.24], [6.24, 7.218, 24.663], [4.587, 6.104, 22.966], [7.983, 1.925, 26.623], [2.757, 2.159, 22.648], [0.654, 6.24, 19.399], [9.518, 1.778, 19.236], [7.988, 7.175, 26.619], [0.986, 5.811, 25.149], [6.301, 7.547, 22.571], [0.983, 4.372, 26.679], [6.333, 6.23, 21.031], [2.852, 6.253, 21.105], [2.58, 7.677, 17.135], [4.485, 4.366, 26.673], [10.294, 5.057, 18.096], [1.145, 6.048, 22.999], [9.743, 1.974, 24.669], [2.738, 8.47, 26.252], [7.843, 3.484, 22.752], [9.773, 5.609, 21.501], [9.614, 0.732, 21.043], [7.846, 0.878, 22.941], [7.985, 4.367, 26.675], [8.087, 8.684, 22.655], [9.739, 9.944, 24.865], [9.606, 8.356, 20.644], [6.144, 3.719, 20.846], [6.236, 4.692, 24.86], [2.72, 7.604, 22.606], [8.079, 0.465, 19.035], [4.488, 7.173, 26.619], [2.736, 7.221, 24.665], [9.748, 7.224, 24.666], [4.552, 2.774, 15.58], [7.986, 5.806, 25.148], [10.335, 8.86, 18.167], [2.734, 4.694, 24.864], [7.987, 0.556, 25.152], [4.489, 9.615, 26.677], [7.985, 9.616, 26.678], [0.989, 9.62, 26.682], [4.632, 5.1, 21.142], [9.273, 3.223, 17.548], [9.656, 2.316, 22.526], [5.542, 8.391, 16.973], [8.278, 1.91, 12.022], [1.468, 4.97, 16.868], [4.392, 0.838, 22.948], [7.904, 6.137, 23.022], [1.627, 2.483, 15.276], [4.54, 8.65, 22.79], [9.709, 6.713, 17.116], [4.182, 9.231, 19.137], [1.52, 9.618, 14.041], [7.302, 0.034, 13.631], [9.594, 3.306, 14.632], [0.44, 0.202, 16.336], [0.876, 10.0, 21.209], [2.404, 6.026, 15.773], [4.218, 7.84, 18.016], [1.604, 0.732, 15.149], [7.019, 10.046, 17.342], [10.423, 8.48, 16.047], [6.23, 8.912, 20.958], [3.293, 0.442, 15.833], [4.554, 7.61, 12.699], [2.344, 2.403, 19.343], [7.687, 8.314, 18.62], [0.844, 3.544, 19.2], [6.121, 0.929, 21.026], [3.164, 3.877, 20.06], [8.618, 5.787, 19.2], [1.405, 3.396, 13.263], [7.914, 1.33, 16.001], [2.756, 4.882, 14.404], [1.225, 7.1, 14.977], [3.192, 2.151, 17.805], [5.116, 4.636, 14.836], [9.25, 7.627, 18.941], [8.99, 3.202, 20.435], [8.423, 3.0, 15.89]]}, "structure_after_r2SCAN": {"cell_angstrom": [10.5, 10.5, 32.0], "elements": "Si Si Si O O Si O Si O O O O O Si O Si O Si O O O Si O O Si O O O O O Si Si Si O Si Si O Si O O O O Si O Si O O O O O Si Si O O O Si Si O O O Si O O Si O O O O O O O O O O Hf O Hf Hf Hf O O Hf O O O O O O Hf Hf O Hf Hf O O Hf Hf O O Hf Hf Hf O O O Hf O Hf O Hf Hf O O O O O Hf O O Hf O O O O O O O O O O Hf O O O O O Hf O O Hf O O O Hf O Yb O O O O O O O O O O O O O Yb W W W Yb Yb O O O W O O O O O Yb O O O O Yb W O W", "tags": "011111111000010101011101111100100011001111100111110000000001000010010111211122221121122112212122121221212111221211121122111121211211222121222221111111111111111111111111111111111111111", "positions_angstrom": [[6.223, 4.49, 6.686], [5.993, 4.214, 9.767], [8.402, 2.694, 10.597], [4.858, 3.371, 10.535], [9.525, 9.262, 13.657], [1.182, 5.8, 10.905], [0.972, 5.018, 9.477], [0.263, 10.112, 12.982], [0.404, 7.255, 10.799], [4.187, 0.811, 6.036], [7.568, 8.087, 6.138], [6.368, 3.982, 8.214], [7.666, 4.291, 5.938], [6.112, 7.074, 12.73], [9.73, 7.758, 7.619], [4.378, 2.193, 11.54], [4.166, 2.169, 8.23], [6.999, 0.903, 12.288], [9.373, 4.705, 7.873], [0.504, 1.181, 13.402], [0.682, 4.929, 12.135], [4.3, 1.488, 16.594], [4.89, 8.663, 6.491], [4.325, 5.956, 16.062], [7.942, 9.206, 14.171], [6.008, 5.565, 13.204], [6.969, 10.407, 10.991], [8.243, 9.083, 15.758], [3.679, 10.112, 8.329], [10.27, 10.38, 7.346], [7.467, 0.145, 9.439], [9.988, 9.17, 8.36], [6.169, 7.696, 6.946], [6.127, 0.39, 8.511], [5.843, 7.253, 9.913], [3.543, 7.641, 11.403], [9.416, 6.224, 5.589], [9.2, 7.764, 6.084], [9.851, 3.272, 10.261], [2.753, 6.239, 11.174], [6.756, 7.37, 11.244], [0.178, 9.865, 11.403], [1.04, 8.727, 10.587], [8.571, 9.499, 9.037], [10.389, 3.931, 8.885], [7.082, 7.945, 13.712], [8.163, 1.605, 9.422], [7.364, 3.919, 10.577], [2.441, 8.827, 11.38], [5.452, 0.748, 17.355], [9.216, 4.729, 6.243], [3.746, 9.859, 6.709], [6.428, 7.874, 8.57], [5.076, 3.48, 6.081], [2.205, 9.547, 6.169], [0.645, 10.102, 6.013], [0.906, 2.618, 6.344], [0.977, 9.071, 8.98], [0.717, 1.18, 5.541], [5.467, 5.71, 9.792], [3.995, 2.358, 6.61], [5.842, 6.102, 6.648], [2.51, 2.918, 6.218], [4.596, 0.791, 8.992], [4.239, 0.895, 10.552], [0.59, 2.769, 7.964], [10.373, 3.712, 5.667], [5.659, 1.787, 12.503], [10.183, 8.895, 5.318], [7.063, 4.019, 15.583], [3.1, 2.571, 12.413], [4.449, 8.016, 10.126], [9.739, 4.928, 24.85], [4.667, 6.293, 19.086], [7.893, 5.011, 21.181], [0.99, 1.121, 19.29], [0.99, 0.793, 25.143], [6.239, 8.701, 26.24], [2.735, 3.455, 26.242], [6.239, 10.175, 24.851], [4.291, 3.647, 22.488], [1.193, 5.287, 21.093], [6.238, 2.203, 24.657], [1.195, 3.447, 21.938], [1.118, 1.049, 22.973], [4.487, 2.158, 26.615], [0.988, 2.163, 26.615], [2.735, 9.268, 21.213], [6.15, 2.561, 22.469], [9.738, 3.457, 26.242], [2.74, 10.178, 24.856], [9.728, 7.502, 22.599], [6.235, 3.454, 26.242], [3.066, 1.432, 20.735], [0.988, 7.411, 26.616], [9.742, 8.706, 26.244], [4.531, 10.15, 21.268], [2.739, 2.205, 24.657], [0.856, 8.696, 22.797], [4.488, 0.791, 25.142], [4.486, 6.04, 25.135], [7.748, 10.461, 21.207], [6.242, 7.452, 24.653], [4.592, 6.308, 22.943], [7.984, 2.158, 26.613], [2.77, 2.342, 22.649], [0.665, 6.265, 19.355], [9.559, 1.91, 19.26], [7.989, 7.408, 26.609], [0.988, 6.044, 25.139], [6.338, 7.739, 22.562], [0.984, 4.605, 26.669], [6.371, 6.412, 21.054], [2.846, 6.407, 21.101], [2.744, 7.558, 17.207], [4.487, 4.599, 26.663], [10.284, 5.083, 18.055], [1.155, 6.223, 22.993], [9.744, 2.207, 24.658], [2.739, 8.704, 26.242], [7.85, 3.685, 22.739], [9.791, 5.752, 21.523], [9.621, 0.885, 21.064], [7.831, 1.085, 22.929], [7.987, 4.601, 26.664], [8.162, 8.864, 22.525], [9.741, 10.178, 24.855], [9.876, 8.405, 20.627], [6.158, 3.907, 20.852], [6.238, 4.925, 24.85], [2.746, 7.768, 22.606], [8.103, 0.599, 19.064], [4.49, 7.406, 26.609], [2.737, 7.455, 24.655], [9.749, 7.457, 24.656], [4.586, 2.648, 15.583], [7.987, 6.04, 25.138], [10.423, 8.872, 18.051], [2.735, 4.927, 24.854], [7.988, 0.79, 25.142], [4.49, 9.848, 26.667], [7.987, 9.85, 26.668], [0.991, 9.853, 26.672], [4.652, 5.286, 21.099], [9.228, 3.29, 17.537], [9.656, 2.496, 22.521], [5.679, 8.308, 17.076], [8.268, 1.916, 12.029], [1.491, 4.962, 16.884], [4.395, 1.034, 22.972], [7.933, 6.354, 23.035], [1.646, 2.458, 15.278], [4.562, 8.831, 22.809], [9.727, 6.717, 17.076], [4.231, 9.16, 19.226], [1.492, 9.612, 13.989], [7.237, 0.058, 13.639], [9.67, 3.316, 14.608], [0.408, 0.18, 16.276], [0.879, 10.154, 21.286], [2.484, 6.001, 15.797], [4.341, 7.771, 18.119], [1.624, 0.702, 15.119], [7.116, 10.04, 17.382], [10.376, 8.464, 15.955], [6.225, 9.124, 20.99], [3.282, 0.36, 15.872], [4.545, 7.656, 12.689], [2.358, 2.479, 19.338], [7.819, 8.43, 18.769], [0.805, 3.56, 19.145], [6.09, 1.137, 21.031], [3.137, 3.992, 20.027], [8.654, 5.861, 19.195], [1.351, 3.394, 13.276], [8.007, 1.28, 16.007], [2.739, 4.846, 14.392], [1.334, 7.149, 15.035], [3.264, 2.122, 17.834], [5.067, 4.487, 14.72], [9.403, 7.685, 18.959], [8.995, 3.34, 20.432], [8.466, 2.974, 15.845]]}, "run_times": ["melt and quench of 2 cells with the learned potential PET-MAD, 64 runs (183 atoms): 2,363 to 5,221 s each on 4 vCPUs (AMD EPYC, Intel Xeon).", "r²SCAN relaxation in VASP, 128 runs (183 atoms): 1,918 to 6,652 s each on 16 vCPUs (AMD EPYC, Intel Xeon).", "HSE06 single point in VASP, 4 runs (183 atoms): 1,917 to 3,871 s each on 16 vCPUs (AMD EPYC)."]}